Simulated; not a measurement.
{"formula": "Ag3HgCl6", "space_group": "P2_1/c", "property": "relaxed structure and formation energy", "method": {"name": "r²SCAN+rVV10", "program": "dft"}, "notes": ["The values with spin–orbit coupling rest on a further run, with no atom moved. All the others leave it out.", "The hull is built from a list of measured and predicted phases of these elements, in the same method. Most of those were relaxed by a learned potential and then loosely by DFT, which in a few left the potential's cell as it was.", "In our tests the cohesive energies of 22 transition metals missed by 0.4 eV per atom on average, and a compound carries its elements' errors in proportion.", "The states at the Fermi level are averaged over about 0.1 eV.", "A label such as Ag1 counts that element's sites, in the structure's order.", "The formation energy is relative to fcc Ag, solid Hg and Cl₂ molecules.", "Our list of phases has no other structure of this formula, so none was compared.", "By the formula's charges, there are holes on its Ag, its Hg or its anions, which r²SCAN+rVV10 may spread too far. So the real crystal may have moments or a gap, as most other salts with such holes do in our calculations."], "caution": "Some of these results are doubtful; see the notes after them.", "structure": {"cell": {"a": 6.361, "b": 6.861, "c": 12.178, "beta": 121.02}, "sites": [["Ag", "2a", 0, 0, 0], ["Ag", "4e", 0.2233, 0.1165, 0.702], ["Hg", "2d", 0.5, 0, 0.5], ["Cl", "4e", 0.0794, 0.0736, 0.2575], ["Cl", "4e", 0.2501, 0.68, 0.0789], ["Cl", "4e", 0.4155, 0.178, 0.0947]], "relaxed_in": "r²SCAN+rVV10", "before_relaxation": {"source": "a calculated one from the Alexandria database", "space_group": "P2_1/c", "cell": {"a": 7.086, "b": 7.166, "c": 11.838, "beta": 114.81}, "sites": [["Ag", "2a", 0, 0, 0], ["Ag", "4e", 0.1422, 0.1025, 0.6654], ["Hg", "2d", 0.5, 0, 0.5], ["Cl", "4e", 0.0674, 0.0767, 0.2346], ["Cl", "4e", 0.2125, 0.6981, 0.0731], ["Cl", "4e", 0.4091, 0.2357, 0.0926]]}}, "values": {"formation_energy_eV_per_atom": -0.675, "energy_above_hull_meV_per_atom": 41, "cohesive_energy_eV_per_atom": 2.49, "band_gap_eV": 0.0, "states_at_fermi_level_per_eV_per_atom": 0.55, "unenhanced_sommerfeld_coefficient_mJ_per_K2_per_mol_of_atoms": 1.3, "density_g_per_cm3": 5.37, "volume_Å3_per_atom": 22.77, "magnetic_order": "none", "formation_energy_with_spin_orbit_eV_per_atom": -0.67, "band_gap_with_spin_orbit_eV": 0.0, "states_at_fermi_level_with_spin_orbit_per_eV_per_atom": 0.56, "dimensions_of_bonding": 3, "is_polar": false, "nearest_neighbours_Å": {"Ag–Cl": 2.54, "Hg–Cl": 2.56}, "neighbours": {"Ag1": "6 Cl (2 at 2.58, 2 at 2.59 and 2 at 2.95 Å) [AgCl₆ octahedron, uneven bonds, angles 82 to 98°]", "Ag2": "7 Cl (4 at 2.54 to 2.61 and 3 at 3.10 to 3.33 Å)", "Hg": "6 Cl (2 at 2.56, 2 at 2.67 and 2 at 2.83 Å) [HgCl₆ octahedron, uneven bonds, angles 86 to 94°]", "Cl1": "3 Ag (1 at 2.54, 1 at 2.57 and 1 at 2.95 Å) and 1 Hg at 2.83 Å", "Cl2": "1 Hg at 2.56 Å and 4 Ag (2 at 2.58 to 2.59 and 2 at 3.22 to 3.33 Å)", "Cl3": "3 Ag (1 at 2.58, 1 at 2.61 and 1 at 3.10 Å) and 1 Hg at 2.67 Å"}, "shortest_distances_of_other_pairs_Å": {"Ag–Ag": 3.38, "Ag–Hg": 3.78}, "lowest_mixture_of_other_formulas": [{"formula": "Ag3Cl4", "space_group": "P-1", "share_of_atoms": 0.7, "formation_energy_eV_per_atom": -0.66, "structure_is_by_analogy": true}, {"formula": "HgCl2", "space_group": "Pnma", "share_of_atoms": 0.3, "formation_energy_eV_per_atom": -0.845, "structure_is_from": "the Materials Project"}], "energy_above_that_mixture_meV_per_atom": 41}, "notes_on_the_results": {"notes": ["DFT reaches this structure both by itself and after a learned potential has taken the relaxation's first steps. No distortion of lower symmetry was looked for, except any that an order of spins or orbitals brings, so the crystal may be unstable against one.", "The crystal's relaxation moved far from the starting structure.", "Through its 6 Cl, Ag1 shares faces with 2 Ag, edges with 2 Ag, and corners with 4 Ag (Ag–Cl–Ag 112 to 132°) and 6 Hg. Through its 7 Cl, Ag2 shares a face with 1 Ag, edges with 4 Ag and 3 Hg, and corners with 6 Ag and 1 Hg. Through its 6 Cl, Hg shares edges with 6 Ag, and corners with 8 Ag.", "No lower state came from starting with parallel or opposed spins."], "on_the_method": {"known_error": "On compounds with a large volume per atom in our tests, it missed measured formation enthalpies by 0.06 eV per atom and volumes by 1.7% on average. Its competing phases and elements may have used any of our builds. Put on one zero, their energies agreed within 0.13 meV per atom in nine of ten, but about one magnetic run in fifty ended in another state."}}, "run_times": {"relaxation_and_ground_state": ["The learned potential PET-MAD, first guess at the structure, which DFT may not use (20 atoms): 21 s on 4 vCPUs (AMD EPYC).", "r²SCAN+rVV10 single point, 19 runs: from 5 s (20 atoms, 36 k-points, spin-polarised, light settings) to 49 s (40 atoms, 24 k-points, spin-polarised, light settings) on 16 vCPUs, summing to 5.6 min.", "r²SCAN+rVV10 single point (20 atoms, 36 k-points, light settings): 18 s on 4 vCPUs (Intel Xeon).", "r²SCAN+rVV10 relaxation, 4 runs (20 atoms): from 11 s (36 k-points, 2 steps) to 57 s (90 k-points, 8 steps) on 16 vCPUs, summing to 2.2 min.", "r²SCAN+rVV10 single point with band energies (20 atoms, 96 k-points, bands at 164 k-points): 55 s on 16 vCPUs (Intel Xeon).", "r²SCAN+rVV10 single point with density of states (20 atoms, 54 k-points, 432-point k-mesh for the density of states): 26 s on 16 vCPUs (AMD EPYC).", "r²SCAN+rVV10+SOC single point with density of states (20 atoms, 54 k-points, 432-point k-mesh for the density of states): 2.0 min on 16 vCPUs (Intel Xeon).", "Together these used 3.0 vCPU-hours."]}}